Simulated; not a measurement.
{"formula": "Cu6AuAl2", "space_group": "P-1", "property": "orbital make-up of the electronic states", "method": {"name": "r²SCAN, with Löwdin's projections of the states", "program": "our DFT code", "known_error": "In our tests on 61 crystals, our DFT code and VASP agreed within 0.05 eV on a centre and 1 point on a share nine times in ten, but another choice of orbitals often changes a share by 10 to 60% of itself, and typically moves a centre by 0.1 eV, or by 0.3 for an early metal's d and 0.7 for a metal's p."}, "notes": ["Our DFT code projects the states on free atoms' orbitals, made orthogonal by Löwdin's method, and our own script averages over energy, so counts and shares are approximate.", "A shell's centre is the mean energy of the middle 80% of its filled states, over all its element's atoms, and its marks are the means around their 10% and 90% points. Its count includes its share of the bonds, so a formally empty shell has one too.", "Energies are from the Fermi level, and states are counted down to −12 eV, or −17 for Al 3p. A shell may have gaps between its marks, so its centre is a mean and needn't be a level. Weight in a distant band can pull a mark far out, and the centre too.", "Densities of states are of both spins, and are converged to about 5%, except beside narrow peaks and in dips. Those at the Fermi level are averaged over about 0.1 eV, so beside a steep edge they take in its tail.", "These states are calculated without spin–orbit coupling, which would split Au 5d."], "caution": "Some of these results are doubtful; see the notes after them.", "values": {"filled_shells": {"Cu 3d": {"electrons_per_atom": 9.8, "centre_eV": -3.31, "lower_mark_eV": -4.7, "upper_mark_eV": -2.2}, "Au 5d": {"electrons_per_atom": 9.6, "centre_eV": -5.83, "lower_mark_eV": -7.0, "upper_mark_eV": -3.1}, "Al 3p": {"electrons_per_atom": 2.7, "centre_eV": -4.27, "lower_mark_eV": -7.9, "upper_mark_eV": -0.7}}, "states_at_the_fermi_level_per_eV_per_atom": 0.27, "mean_states_per_eV_per_atom_in_ranges_from_the_fermi_level": {"−1.5 to 0 eV": 0.32, "−0.3 to 0 eV": 0.28, "0 to 0.3 eV": 0.27, "0 to 1.5 eV": 0.24}, "shares_at_the_fermi_level_percent": {"Al 3p": 32, "Cu 3d": 22, "Au 5d": 3, "the rest": 43}, "states_at_the_fermi_level_per_eV_per_atom_of_its_element": {"Cu 3d": 0.09, "Au 5d": 0.083, "Al 3p": 0.39}}, "structure": {"cell": {"a": 4.461, "b": 4.574, "c": 5.962, "alpha": 83.03, "beta": 74.72, "gamma": 78.74}, "sites": [["Cu", "2i", 0.11, 0.2279, 0.5464], ["Cu", "2i", 0.2333, 0.4363, 0.1172], ["Cu", "2i", 0.3358, 0.66, 0.6608], ["Au", "1a", 0, 0, 0], ["Al", "2i", 0.4416, 0.8787, 0.2397]], "relaxed_in": "r²SCAN", "starting_structure": "a calculated one from the Alexandria database"}, "ground_state": {"method": "r²SCAN", "program": "our DFT code", "energy_above_hull_meV_per_atom": 28, "magnetic_order": "none"}, "notes_on_the_results": {"notes": ["Within 1.5 eV of the Fermi level the density of states, per eV and atom and averaged over about 0.1 eV, is highest (0.43) at the lower end of that range. Within 1.5 eV of the Fermi level it is lowest (0.20) at the upper end of that range.", "The rest of the states lies in shells that aren't named, such as most elements' outer s, or in no orbital, as between the atoms. At the Fermi level it is so large that the named shells are a poor description. Most metals' empty p shells aren't projected on, so their neighbours' counts and shares take in part of that weight."]}, "run_times": {"this_property": ["Our DFT code, r²SCAN single point with density of states (9 atoms, 432 k-points, 2,880-point k-mesh for the density of states): 78 s on 16 vCPUs (AMD EPYC)."]}}